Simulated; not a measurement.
{"conductor": "W (bcc)", "boundary": "Σ17 (530)[001] symmetric tilt boundary", "disorientation_deg": 28.1, "guest": "O", "series": ["The resistance that guests add to the Σ17 (530)[001] symmetric tilt boundary of W (bcc)", "The resistance that O adds to conductors' grain boundaries"], "method": "Landauer transmission at zero bias between two semi-infinite perfect crystals, from plane-wave PAW DFT in our DFT code, in r²SCAN, PBEsol, LAK (the meta-GGA of Lebeda, Aschebrock and Kümmel) and PBEsol+SOC (with spin–orbit coupling), all on one structure. The junction's potential comes from a slab of 93 atoms, with about 15 Å or more of each crystal, k-points that span 38 Å or more, a Gaussian smearing of 0.1 eV and no search for lower electronic states. Each crystal's potential comes from a bulk run of its own. The plane waves fade out smoothly around 540 eV in r²SCAN, 510 eV in PBEsol, 570 eV in LAK and 510 eV in PBEsol+SOC. The conductance per area, G, is averaged over the electrons' energies at 300 K, with the atoms at rest, and is summed over 1,571 inequivalent k-points in r²SCAN, which the program refined. With G₁ and G₂ the perfect crystals' ballistic conductances, the specific resistance is 1/G − (1/G₁ + 1/G₂)/2, a formula that takes the arriving electrons' directions to be randomised. 1 fΩ m² is 10⁻¹⁵ Ω m². Those sizes and methods are of the cell with 3.42 guests per nm². The clean boundary has the same cutoffs, in its own repeat.", "structure_found_by": "The clean boundary is flat, ordered and at 0 K. 1,990 trials on interatomic potentials, ranked by the learned potential PET-MAD, proposed its forms. r²SCAN relaxed the best in a periodic bicrystal, whose boundaries are about 13 Å apart, and this is the lowest that ended soundly, or the simplest that ties with it. It was then set between two perfect crystals at r²SCAN's lattice, which were held at the offset of that bicrystal's grains, and r²SCAN relaxed the 20 Å between them again, in a slab with about 7 Å or more of each. At 1.14 guests per nm², a learned potential proposed the guest's sites, r²SCAN relaxed 7 of them, and the lowest sound one was taken. Each denser cell starts from that site in a smaller repeat, with no new search, so it needn't be the lowest form at its coverage, and whether it would form wasn't calculated. Every cell was relaxed as a bicrystal with guests at one of its two boundaries, whose grains could part and slide, and then between perfect crystals as the clean one was. The guests are an ordered array, and not a random one. The dilute guest had no moment over 0.1 μB, so no cell has spin.", "tests": "On 15 ordered grain boundaries in 11 conductors, 25 Å of each crystal in the slab changed the resistance by at most 0.5%. Relaxing a region about 10 Å thicker around each of those boundaries changed its resistance by at most 2%. As a second code, SIESTA with TBtrans repeated 200 of our smaller ordered boundaries in PBEsol, on the same structures and by the same formula. Of those, 95 had a guest, and 183 were drawn at random. It gave no result on 2 more. Our DFT code's whole resistance differed from SIESTA's by a median 1.3%, and by at most 20%. In seven null tests, in which the guest was the host's own atom in a shaken supercell, the resistance came within 1.5% of the clean boundary's, and our margin for a real change is twice that. Without the refined run, what the guests add in the main method moved by a median 0.2% of the clean boundary's resistance, and by at most 3%, in 51 cells of 19 cases. A null test at copper's coherent twin was then 3.6% off, so without that run the margin is 7% at a boundary that reflects under a tenth.", "lab_check": "We found no usable measurement of what a known amount of an impurity adds to a boundary's resistance. On elemental metals' clean boundaries this method missed its lab check, as in earlier studies, since real polycrystals resisted up to several times as much.", "the_dilute_site": {"about": "In r²SCAN, PBEsol and RPBE, on r²SCAN's structures, scaled to each method's lattice, at a fixed length and at 0 K. A negative energy favours the boundary over the guest's lowest site in the bulk. In 20 tests, twice the area moved such an energy by about 0.04 eV on average (3 to 6% of the mean size), and by 0.2 eV at most. The lab check above isn't of these energies.", "sort": "an added atom", "distance_from_the_boundary's_plane_A": 1.09, "segregation_energy_eV": {"r²SCAN": -2.97, "PBEsol": -2.82, "RPBE": -2.75}}, "by_coverage": [{"guests_per_nm2": 1.14, "guests'_spacing_along_their_rows_and_between_those_A": [9.5, 9.2], "doubts": ["Some of these results are doubtful; see the notes after them."], "results": {"r²SCAN": {"specific_resistance_fOhm_m2": 1.46, "conductance_per_fOhm_m2": 0.3769, "perfect_crystal's_ballistic_conductance_per_fOhm_m2": 0.839, "percent_of_channels_reflected": 55.1, "program's_estimate_of_the_k_sum's_error_in_the_conductance_percent": 0.7}, "PBEsol": {"specific_resistance_fOhm_m2": 1.33, "conductance_per_fOhm_m2": 0.4139, "perfect_crystal's_ballistic_conductance_per_fOhm_m2": 0.922, "percent_of_channels_reflected": 55.1, "program's_estimate_of_the_k_sum's_error_in_the_conductance_percent": 0.8}, "LAK": {"specific_resistance_fOhm_m2": 1.69, "conductance_per_fOhm_m2": 0.3275, "perfect_crystal's_ballistic_conductance_per_fOhm_m2": 0.735, "percent_of_channels_reflected": 55.4, "program's_estimate_of_the_k_sum's_error_in_the_conductance_percent": 0.7}, "PBEsol+SOC": {"specific_resistance_fOhm_m2": 1.62, "conductance_per_fOhm_m2": 0.3452, "perfect_crystal's_ballistic_conductance_per_fOhm_m2": 0.78, "percent_of_channels_reflected": 55.8, "program's_estimate_of_the_k_sum's_error_in_the_conductance_percent": 0.7}}, "clean_boundary's_specific_resistance_fOhm_m2": {"r²SCAN": 1.55, "PBEsol": 1.4, "LAK": 1.77, "PBEsol+SOC": 1.62}, "added_resistance_fOhm_m2": {"r²SCAN": -0.08, "PBEsol": -0.07, "LAK": -0.08, "PBEsol+SOC": -0.01}, "added_as_percent_of_the_clean": {"r²SCAN": -5, "PBEsol": -5, "LAK": -4, "PBEsol+SOC": -1}, "agreement": "The change is within our margin of 3% in some of the methods.", "in_r²SCAN": {"guest's_neighbours_within_1.25_times_its_shortest_bonds_A": {"W": [2.05, 2.07, 2.09, 2.12, 2.49]}, "widening_over_the_clean_boundary_A": 0.06, "grains'_slide_from_the_start_A": 0.05, "largest_change_in_a_distance_under_3.5_A_from_the_start_A": 0.64, "guest's_Bader_charge_e": -1.27}, "notes_on_the_results": {"doubts": ["From its start at the searched site the grains slid by 0.1 Å, and neighbours' distances changed by up to 0.6 Å. So the boundary has changed its form, and the added resistance includes that.", "In r²SCAN and PBEsol and LAK and PBEsol+SOC this cell or the clean one lacks the second, refined self-consistent run, so their difference is less sure.", "In the transmission's longer slab r²SCAN leaves a force of 0.13 eV/Å on a relaxed atom."]}}, {"guests_per_nm2": 3.42, "guests'_spacing_along_their_rows_and_between_those_A": [3.2, 9.2], "doubts": ["Some of these results are doubtful; see the notes after them."], "results": {"r²SCAN": {"specific_resistance_fOhm_m2": 1.33, "conductance_per_fOhm_m2": 0.3965, "perfect_crystal's_ballistic_conductance_per_fOhm_m2": 0.84, "percent_of_channels_reflected": 52.8, "program's_estimate_of_the_k_sum's_error_in_the_conductance_percent": 0.7}, "PBEsol": {"specific_resistance_fOhm_m2": 1.24, "conductance_per_fOhm_m2": 0.43, "perfect_crystal's_ballistic_conductance_per_fOhm_m2": 0.922, "percent_of_channels_reflected": 53.4, "program's_estimate_of_the_k_sum's_error_in_the_conductance_percent": 0.6}, "LAK": {"specific_resistance_fOhm_m2": 1.52, "conductance_per_fOhm_m2": 0.3462, "perfect_crystal's_ballistic_conductance_per_fOhm_m2": 0.733, "percent_of_channels_reflected": 52.8, "program's_estimate_of_the_k_sum's_error_in_the_conductance_percent": 0.7}, "PBEsol+SOC": {"specific_resistance_fOhm_m2": 1.55, "conductance_per_fOhm_m2": 0.354, "perfect_crystal's_ballistic_conductance_per_fOhm_m2": 0.782, "percent_of_channels_reflected": 54.7, "program's_estimate_of_the_k_sum's_error_in_the_conductance_percent": 0.8}}, "clean_boundary's_specific_resistance_fOhm_m2": {"r²SCAN": 1.55, "PBEsol": 1.4, "LAK": 1.77, "PBEsol+SOC": 1.62}, "added_resistance_fOhm_m2": {"r²SCAN": -0.21, "PBEsol": -0.16, "LAK": -0.25, "PBEsol+SOC": -0.08}, "added_as_percent_of_the_clean": {"r²SCAN": -14, "PBEsol": -11, "LAK": -14, "PBEsol+SOC": -5}, "agreement": "All 4 methods with a value have it lower the resistance, by 5% to 14%.", "in_r²SCAN": {"guest's_neighbours_within_1.25_times_its_shortest_bonds_A": {"W": [2.08, 2.11, 2.14, 2.14, 2.15]}, "widening_over_the_clean_boundary_A": 0.23, "grains'_slide_from_the_start_A": 0.9, "largest_change_in_a_distance_under_3.5_A_from_the_start_A": 1.18, "guest's_Bader_charge_e": -1.29}, "notes_on_the_results": {"doubts": ["From its start at the searched site the grains slid by 0.9 Å, and neighbours' distances changed by up to 1.2 Å. So the boundary has changed its form, and the added resistance includes that.", "The methods differ by more than twofold on what the guest adds, so its size is unsettled.", "In r²SCAN and PBEsol and LAK and PBEsol+SOC this cell or the clean one lacks the second, refined self-consistent run, so their difference is less sure.", "In the transmission's longer slab r²SCAN leaves a force of 0.12 eV/Å on a relaxed atom."]}}], "the_boundary": {"about": "In r²SCAN, for the clean boundary in the periodic bicrystal. A bond joins atoms within 3.83 Å. An atom is disturbed if its neighbours lie, as a root mean square, over a tenth of the shortest bond from their places in either grain.", "lattice_constants_A": [3.169, 3.169, 3.169], "energy_J_m2": 2.791, "excess_volume_A3_per_A2": 0.29, "repeat's_area_A2": 29.3, "the_boundary's_plane_is": "a glide plane", "disturbed_atoms_per_nm2": 34.2, "net_bonds_missing_per_nm2": 6.8, "shortest_distances_A": {"bicrystal": {"W–W": 2.49}, "bulk": {"W–W": 2.74}}}, "structure_at_3.42_guests_per_nm2": {"guest's_place_among_the_atoms_between_counted_from_0": 16, "repeat_in_the_plane_A": [[3.169, 0.0, 0.0], [-1.5845, 9.2391, 0.0]], "lower_crystal": {"fills_the_heights_below_A": 3.397, "vectors_A": [[3.169, 0.0, 0.0], [1.5845, 9.2391, 0.0], [1.5845, 2.1739, 0.5435]], "atoms_A": [["W", 0.384, 5.938, 6.387]]}, "atoms_between_A": [["W", 0.384, 4.308, 3.667], ["W", 1.968, 6.476, 4.217], ["W", 0.384, 8.646, 4.754], ["W", 0.384, 1.593, 5.287], ["W", 1.969, 3.764, 5.854], ["W", 0.384, 5.924, 6.401], ["W", -1.2, 8.087, 6.926], ["W", 1.969, 1.036, 7.431], ["W", 0.384, 3.23, 8.031], ["W", 1.969, 5.408, 8.606], ["W", 0.384, 7.521, 9.126], ["W", 0.384, 0.483, 9.521], ["W", 1.969, 2.685, 10.156], ["W", 0.385, 4.877, 10.778], ["W", -1.2, 7.022, 11.536], ["W", 1.969, 0.045, 11.582], ["O", 1.971, 2.062, 12.213], ["W", 1.97, 4.049, 12.837], ["W", 0.386, 1.449, 13.521], ["W", 0.389, 8.403, 14.006], ["W", 1.974, 6.282, 14.469], ["W", 0.388, 4.149, 15.071], ["W", 1.972, 1.981, 15.642], ["W", -1.196, 9.04, 16.157], ["W", 0.389, 6.859, 16.687], ["W", 1.973, 4.694, 17.24], ["W", 0.388, 2.517, 17.803], ["W", 1.973, 0.339, 18.327], ["W", -1.196, 7.407, 18.86], ["W", 0.389, 5.24, 19.413], ["W", 1.973, 3.062, 19.96], ["W", 0.389, 0.884, 20.502], ["W", 0.389, 7.953, 21.043], ["W", 1.973, 5.782, 21.588], ["W", 0.389, 3.608, 22.135], ["W", 1.973, 1.433, 22.677], ["W", -1.195, 8.498, 23.224]], "upper_crystal": {"fills_the_heights_above_A": 23.491, "vectors_A": [[-3.169, 0.0, 0.0], [-1.5845, -9.2391, 0.0], [-1.5845, -2.1739, 0.5435]], "atoms_A": [["W", 1.974, 3.065, 19.959]]}}, "run_times": ["r²SCAN relaxation between two leads, in our DFT code (62 atoms): 14 s on one H200.", "r²SCAN relaxation of a bicrystal and its third vector, in our DFT code, 2 runs (144 to 145 atoms): 14 to 47 s each on one H100.", "r²SCAN relaxation between two leads, in our DFT code, 2 runs (63 to 187 atoms): 15 to 38 s each on one H100.", "r²SCAN transmission in our DFT code, in which at least one calculation stopped for want of memory (277 atoms): 1,312 s on 32 vCPUs (Intel Xeon).", "r²SCAN transmission in our DFT code, 3 runs (92 to 277 atoms): 142 to 534 s each on one H100.", "PBEsol transmission in our DFT code, 3 runs (92 to 277 atoms): 136 to 502 s each on one H100.", "LAK transmission in our DFT code, 3 runs (92 to 277 atoms): 182 to 550 s each on one H100.", "transmission in our DFT code, with no result as it ran out of memory: 154 s on one H100.", "PBEsol+SOC transmission in our DFT code, in which at least one calculation stopped for want of memory: 4 s on 32 vCPUs (Intel Xeon).", "PBEsol+SOC transmission in our DFT code, 3 runs (92 to 277 atoms): 585 to 7,671 s each on one H100.", "r²SCAN relaxation of a bicrystal and its third vector, in our DFT code, 2 runs (48 to 49 atoms): 98 to 298 s each on 16 vCPUs (Intel Xeon)."]}